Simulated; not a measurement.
{"formula": "TaV2Mo3", "space_group": "P4/mmm", "property": "Bader charges", "method": {"name": "r²SCAN, with Bader's analysis of the density", "program": "our DFT code", "known_error": "In our tests on over 100 crystals, our DFT code's and VASP's mean charges of an element differed by 0.01 e in the median, and by about 0.3 e at most, in perchlorates, where our DFT code's match a calculation with all the electrons."}, "notes": ["A Bader charge is not an oxidation state: in a salt it's usually smaller, and in an alloy it also counts how the atoms share the space.", "Our own script averages the atoms' charges, and gives any maximum of the density on a bond between two like atoms of a non-metal or metalloid to those atoms.", "Electrons between the atoms, as in an electride, count as an atom's unless the density has a maximum there.", "The values leave out spin–orbit coupling."], "values": {"mean_charges_e": {"Ta": 0.52, "V": 0.66, "Mo": -0.61}, "mean_basin_volumes_Å3": {"Ta": 15.1, "V": 11.0, "Mo": 17.9}}, "structure": {"cell": {"a": 3.114, "c": 9.347}, "sites": [["Ta", "1a", 0, 0, 0], ["V", "2g", 0, 0, 0.3371], ["Mo", "1d", 0.5, 0.5, 0.5], ["Mo", "2h", 0.5, 0.5, 0.177]], "relaxed_in": "r²SCAN", "starting_structure": "a calculated one from the Alexandria database"}, "ground_state": {"method": "r²SCAN", "program": "our DFT code", "energy_above_hull_meV_per_atom": 36, "magnetic_order": "none"}, "run_times": {"this_property": ["Our DFT code, r²SCAN single point with Bader charges (6 atoms, 968 k-points): 18 s on 4 vCPUs (AMD EPYC)."]}}